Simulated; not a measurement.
{"guest": "W", "face": "hexagonal MoSi₂(10-11)", "about": "W in place of Si, from the face inwards. That bears on whether it gathers at the face of a growing film of MoSi2, or is buried in it. The face was cut from the crystal with a = 4.61, c = 6.60 Å, with Si outermost.", "method": "Plane-wave PAW DFT in VASP 6.6.1, with its usual datasets at 450 eV. rev-vdW-DF2 made the structures, from the proposals of the learned potential PET-MAD. RPBE, BEEF-vdW and r²SCAN+rVV10 are single points on those, with all lengths scaled to each one's own lattice. The face is an ideal one, in a small cell with no other defect, and energies are electronic unless they say otherwise. The slab is Mo18Si40, 10.2 Å thick with its lowest 18 atoms held, in a cell of 0.71 nm² by 23.8 Å. Its k-mesh is 3×3 for structures and 4×4 shifted for energies, which are extrapolated from a Gaussian smearing of 0.2 eV, and have a dipole correction. The slab's runs have no spin, and each state was tested for a magnet from one start in rev-vdW-DF2. Against rev-vdW-DF2's, lengths are +0.5% in RPBE, +0.0% in BEEF-vdW, -0.5% in r²SCAN+rVV10. The guest is counted from solid W, and the atom that it replaces from solid Si, which needn't be in equilibrium with this compound.", "search": "One Si atom was replaced in each of 4 of its planes. At each site, PET-MAD relaxed 32 starts up to 1.5 Å off the site, and DFT the lowest one or two that stayed within 2.4 Å of it and left the other atoms on theirs. Any structure in which whole planes of the film had slid was set aside, even if lower, since these values are for the unfaulted film. The guest may be lower between the atoms, on top of the face, or where a neighbour has filled the site, none of which is sought here, and nor is any barrier.", "known_errors": ["Our check against measurements, mostly quoted ones, had only lone atoms in pure metals, with no halogen and only two on a lattice site. It added the interstitials' zero-point energies. For the deepest H's energy against the enthalpy of solution in the bulk, in 14 cases (H), rev-vdW-DF2 was off by a mean 0.11 eV (24% of their mean size), and by 21% in the changes between them, which met our mark. The first figure is 42% in RPBE, 52% in BEEF-vdW and 23% in r²SCAN+rVV10. For the face's state against the deepest, beside the enthalpy of segregation, in 15 cases (C, S, Si and H), rev-vdW-DF2 was off by a mean 0.29 eV (23% of their mean size), and by 56% in the changes between them, which missed our mark. The first figure is 25% in RPBE, 25% in BEEF-vdW and 30% in r²SCAN+rVV10. Those on a lattice site were off by 0.70 eV (50%) and 0.75 eV (79%), against measurements that we had marked beforehand as weak.", "In random samples, the differences between a case's states and tops moved by a mean 0.01 eV (1% of their mean size) and at most 0.10 eV, in 174 cases, with two more k-points each way in rev-vdW-DF2. Lone atoms' formation energies then moved by a mean 0.01 eV (1% of their mean size) and at most 0.14 eV, in 171 cases. The Bader charges' grid wasn't tested.", "Our DFT code, a second code with its own datasets, differed on the energies between states and tops by a mean 0.02 eV (1% of their mean size) and at most 0.14 eV, in 122 cases, and in r²SCAN+rVV10 by a mean 0.02 eV (1% of their mean size) and at most 0.15 eV, in 122 cases. It didn't repeat the formation energies.", "On lattice sites, a larger slab moved those differences in rev-vdW-DF2 by a mean 0.11 eV (13% of their mean size) and at most 0.53 eV, in 18 cases, and the formation energies by a mean 0.09 eV (5% of their mean size) and at most 0.59 eV, in 20 cases.", "Between the atoms, a larger slab moved those differences in rev-vdW-DF2 by a mean 0.08 eV (4% of their mean size) and at most 0.37 eV, in 9 cases, and the formation energies by a mean 0.05 eV (4% of their mean size) and at most 0.20 eV, in 9 cases.", "With three times the starts, on the same potential, 1 of 119 states and 1 of 15 tops were new or over 0.05 eV lower."], "sites": [{"site_under_the_outermost_atoms_Å": 0.0, "the_guest_lies": "in the site", "formation_energy_eV": {"rev-vdW-DF2": 2.35, "RPBE": 2.23, "BEEF-vdW": 2.29, "r²SCAN+rVV10": 2.4, "range": "0.17 eV, 7% of their mean size", "signs": "agree"}, "energy_over_that_at_4.5_Å_eV": {"rev-vdW-DF2": -0.11, "RPBE": -0.21, "BEEF-vdW": -0.22, "r²SCAN+rVV10": -0.25, "range": "0.14 eV, 71% of their mean size", "signs": "agree"}, "in_rev-vdW-DF2": {"move_off_the_site_Å": 0.21, "height_over_the_clean_face's_outermost_atoms_Å": -0.08, "nearest_neighbours_Å": {"Si": [2.48, 2.71, 2.86, 2.92], "Mo": [2.48, 2.63, 2.74]}, "bader_charge_e": 0.16, "largest_move_of_a_film_atom_Å": 0.31, "it_and_its_neighbours_Å": "W 0.00 0.00 -0.08; Si -2.36 -0.74 0.10; Mo -0.95 -0.26 -2.35; Mo 1.46 -1.88 -1.21; Si 1.60 0.52 -2.20; Mo 0.19 2.48 -1.22; Si -0.95 -2.61 -0.75; Si -2.17 1.77 -0.92"}}, {"site_under_the_outermost_atoms_Å": 0.6, "the_guest_lies": "in the site", "formation_energy_eV": {"rev-vdW-DF2": 2.18, "RPBE": 2.07, "BEEF-vdW": 2.1, "r²SCAN+rVV10": 2.27, "range": "0.20 eV, 9% of their mean size", "signs": "agree"}, "energy_over_that_at_4.5_Å_eV": {"rev-vdW-DF2": -0.28, "RPBE": -0.37, "BEEF-vdW": -0.41, "r²SCAN+rVV10": -0.38, "range": "0.13 eV, 36% of their mean size", "signs": "agree"}, "in_rev-vdW-DF2": {"move_off_the_site_Å": 0.23, "height_over_the_clean_face's_outermost_atoms_Å": -0.36, "nearest_neighbours_Å": {"Si": [2.58, 2.66, 2.7, 3.13, 3.15], "Mo": [2.63, 2.64, 2.8]}, "bader_charge_e": 0.21, "largest_move_of_a_film_atom_Å": 0.12, "it_and_its_neighbours_Å": "W 0.00 0.00 -0.36; Si 2.51 -0.35 0.10; Mo -1.84 -1.68 -1.19; Mo 1.25 -1.93 -1.67; Si -1.82 0.70 -2.17; Si 1.26 0.45 -2.70; Mo -0.02 2.44 -1.74; Si 2.40 1.93 -0.91; Si -3.11 0.29 0.03"}}, {"site_under_the_outermost_atoms_Å": 2.7, "the_guest_lies": "in the site", "formation_energy_eV": {"rev-vdW-DF2": 1.97, "RPBE": 1.95, "BEEF-vdW": 2.01, "r²SCAN+rVV10": 2.12, "range": "0.17 eV, 8% of their mean size", "signs": "agree"}, "energy_over_that_at_4.5_Å_eV": {"rev-vdW-DF2": -0.49, "RPBE": -0.49, "BEEF-vdW": -0.5, "r²SCAN+rVV10": -0.53, "range": "0.04 eV, 8% of their mean size", "signs": "agree"}, "in_rev-vdW-DF2": {"move_off_the_site_Å": 0.11, "height_over_the_clean_face's_outermost_atoms_Å": -2.67, "nearest_neighbours_Å": {"Mo": [2.57, 2.61, 2.67, 2.75, 2.77], "Si": [2.66, 2.68, 2.7, 2.7, 2.75, 2.94, 3.13, 3.14]}, "bader_charge_e": 0.23, "largest_move_of_a_film_atom_Å": 0.18, "it_and_its_neighbours_Å": "W 0.00 0.00 -2.67; Mo 2.50 -0.52 -2.32; Mo -1.34 1.98 -1.62; Si -1.87 -1.77 -3.36; Mo -0.07 -2.49 -1.70; Si 1.16 1.57 -0.83; Si -1.46 -0.50 -0.46; Si -0.04 2.34 -4.01; Mo -1.86 0.61 -4.59; Si 1.27 -2.06 -3.98; Mo 1.28 0.33 -5.10; Si 1.07 -0.76 -0.04; Si -3.09 0.20 -2.22; Si 2.40 1.89 -3.37"}}, {"site_under_the_outermost_atoms_Å": 4.5, "the_guest_lies": "in the site", "formation_energy_eV": {"rev-vdW-DF2": 2.46, "RPBE": 2.44, "BEEF-vdW": 2.51, "r²SCAN+rVV10": 2.65, "range": "0.21 eV, 8% of their mean size", "signs": "agree"}, "in_rev-vdW-DF2": {"move_off_the_site_Å": 0.07, "height_over_the_clean_face's_outermost_atoms_Å": -4.54, "nearest_neighbours_Å": {"Mo": [2.61, 2.62, 2.63, 2.65, 2.68], "Si": [2.64, 2.66, 2.69, 2.7, 2.71, 3.16, 3.19]}, "bader_charge_e": 0.26, "largest_move_of_a_film_atom_Å": 0.1, "it_and_its_neighbours_Å": "W 0.00 0.00 -4.54; Mo 2.51 0.73 -4.52; Mo -0.01 2.37 -5.66; Mo -1.39 -0.44 -2.35; Si -1.18 -1.60 -6.27; Mo -2.54 0.45 -5.18; Si 1.10 0.30 -2.14; Mo 1.31 -2.04 -5.66; Si -1.38 2.00 -3.38; Si -0.06 -2.44 -3.38; Si 1.33 0.41 -6.87; Si 2.39 -1.67 -3.33; Si 1.10 2.73 -3.32"}}], "run_times": ["rev-vdW-DF2 single points on a crystal at several volumes in VASP, 3 runs (1 to 9 atoms): 395 to 502 s each on 16 vCPUs (AMD EPYC, Intel Xeon).", "RPBE single points on a crystal at several volumes in VASP, 3 runs (1 to 9 atoms): 21 to 166 s each on 16 vCPUs (AMD EPYC, Intel Xeon).", "BEEF-vdW single points on a crystal at several volumes in VASP, 3 runs (1 to 9 atoms): 228 to 733 s each on 16 vCPUs (AMD EPYC, Intel Xeon).", "r²SCAN+rVV10 single points on a crystal at several volumes in VASP, 3 runs (1 to 9 atoms): 94 to 584 s each on 16 vCPUs (AMD EPYC).", "a search with the learned potential PET-MAD, 5 runs (58 atoms): 49 to 76 s each on 16 vCPUs (AMD EPYC, Intel Xeon).", "rev-vdW-DF2 relaxation of a slab in VASP, with the learned potential PET-MAD choosing the steps, 6 runs (58 atoms): 481 to 743 s each on 16 vCPUs (AMD EPYC, Intel Xeon).", "rev-vdW-DF2 single point on a slab in VASP, with Bader's charges by critic2, 5 runs (58 atoms): 298 to 442 s each on 16 vCPUs (AMD EPYC, Intel Xeon).", "RPBE, BEEF-vdW and r²SCAN+rVV10 single points on a slab in VASP, 5 runs (58 atoms): 1,571 to 2,229 s each on 16 vCPUs (AMD EPYC).", "rev-vdW-DF2 test for spin in VASP, 5 runs (58 atoms): 833 to 1,044 s each on 16 vCPUs (AMD EPYC, Intel Xeon)."]}